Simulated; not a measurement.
{"formula": "Ba2Rh5As4", "space_group": "Fmmm", "property": "electric field gradients and quadrupole couplings", "method": {"name": "r²SCAN", "program": "dft", "known_error": "In our tests on 74 crystals, 83 quadrupole couplings of various elements lay typically 10% from the measured ones, and within 25% four times in five, though small ones can be far off."}, "notes": ["The gradients are for atoms at rest. Vzz is the tensor's principal value of largest size. A coupling is the size of eQVzz/h, for the isotope's tabulated quadrupole moment Q (Stone, IAEA, INDC(NDS)-0833, 2021). A site's number counts its element's sites in the structure's order."], "caution": "Some of these results are doubtful; see the notes after them.", "structure": {"cell": {"a": 5.747, "b": 10.743, "c": 14.341}, "sites": [["Ba", "8i", 0, 0, 0.3632], ["Rh", "4a", 0, 0, 0], ["Rh", "8e", 0.25, 0.25, 0], ["Rh", "8f", 0.25, 0.25, 0.25], ["As", "16m", 0, 0.1639, 0.1252]], "relaxed_in": "r²SCAN", "starting_structure": "a calculated one from the Alexandria database"}, "values": {"sites": {"Ba": {"Vzz_1e21_V_per_m2": 9.54, "asymmetry": 0.63, "isotope": "137Ba", "quadrupole_coupling_size_MHz": 54.4, "highest_NQR_line_MHz": 29.0}, "Rh1": {"Vzz_1e21_V_per_m2": -3.95, "asymmetry": 0.27}, "Rh2": {"Vzz_1e21_V_per_m2": 5.51, "asymmetry": 0.58}, "Rh3": {"Vzz_1e21_V_per_m2": 1.27, "asymmetry": 0.61}, "As": {"Vzz_1e21_V_per_m2": -8.04, "asymmetry": 0.21, "Vzz_axis": "at 47° to its shortest bond (to Rh)", "isotope": "75As", "quadrupole_coupling_size_MHz": 60.5, "highest_NQR_line_MHz": 30.4}}}, "ground_state": {"method": "r²SCAN", "program": "dft", "energy_above_hull_meV_per_atom": 99, "magnetic_order": "none"}, "notes_on_the_results": {"notes": ["By Löwdin's projections, As's p orbital along the axis of Vzz holds 1.24 electrons, and the two across it 1.14 each on average. These counts move charge from anions to cations, so they compare only between sites with like neighbours, and to about 0.03 electron. In our tests an imbalance of under 0.2 electron followed the gradient poorly.", "At Ba, Rh1, Rh2 and Rh3, a coarser mesh of k-points may change the gradient by up to a quarter, or by 0.04 × 10²¹ V/m² where it is small."]}, "run_times": {"this_property": ["r²SCAN single point with electric field gradients, 2 runs (11 atoms): 17 s (480 k-points) and 27 s (864 k-points) on 16 vCPUs (Intel Xeon).", "r²SCAN single point (11 atoms, 480 k-points): 22 s on 16 vCPUs (Intel Xeon).", "Together these used 18 vCPU-minutes."]}}